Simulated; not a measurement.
{"formula": "NbFe4Al3", "space_group": "P4/mmm", "property": "orbital make-up of the electronic states", "method": {"name": "r²SCAN, with Löwdin's projections of the states", "program": "our DFT code", "known_error": "In our tests on 61 crystals, our DFT code and VASP agreed within 0.05 eV on a centre and 1 point on a share nine times in ten, but another choice of orbitals often changes a share by 10 to 60% of itself, and typically moves a centre by 0.1 eV, or by 0.3 for an early metal's d and 0.7 for a metal's p."}, "notes": ["Our DFT code projects the states on free atoms' orbitals, made orthogonal by Löwdin's method, and our own script averages over energy, so counts and shares are approximate.", "A shell's centre is the mean energy of the middle 80% of its filled states, over all its element's atoms, and its marks are the means around their 10% and 90% points. Its count includes its share of the bonds, so a formally empty shell has one too.", "Energies are from the Fermi level, and states are counted down to −12 eV, or −17 for Nb 4d and Al 3p. A shell may have gaps between its marks, so its centre is a mean and needn't be a level. Weight in a distant band can pull a mark far out, and the centre too.", "Densities of states are of both spins, and are converged to about 5%, except beside narrow peaks and in dips. Those at the Fermi level are averaged over about 0.1 eV, so beside a steep edge they take in its tail.", "The rest of the states lies in shells that aren't named, such as most elements' outer s, or in no orbital, as between the atoms. Most metals' empty p shells aren't projected on, so their neighbours' counts and shares take in part of that weight.", "The remaining notes are on the crystal's structure and ground state.", "r²SCAN puts the magnetic metals Cr, Fe and Co too low in energy beside many of their compounds, so one that has been made can seem unstable, most of all where that element is among its competing phases.", "r²SCAN can give a metal moments that are too large, or that the real one lacks, and can choose the wrong order."], "values": {"filled_shells": {"Nb 4d": {"electrons_per_atom": 4.4, "centre_eV": -2.66, "lower_mark_eV": -5.2, "upper_mark_eV": -1.0}, "Fe 3d": {"electrons_per_atom": 6.9, "centre_eV": -2.11, "lower_mark_eV": -4.0, "upper_mark_eV": -0.5}, "Al 3p": {"electrons_per_atom": 2.4, "centre_eV": -3.65, "lower_mark_eV": -7.2, "upper_mark_eV": -1.0}}, "states_at_the_fermi_level_per_eV_per_atom": 0.63, "mean_states_per_eV_per_atom_in_ranges_from_the_fermi_level": {"−1.5 to 0 eV": 1.08, "−0.3 to 0 eV": 0.7, "0 to 0.3 eV": 0.52, "0 to 1.5 eV": 0.51}, "shares_at_the_fermi_level_percent": {"Fe 3d": 75, "Al 3p": 12, "Nb 4d": 5, "the rest": 8}, "states_at_the_fermi_level_per_eV_per_atom_of_its_element": {"Nb 4d": 0.25, "Fe 3d": 0.94, "Al 3p": 0.21}}, "structure": {"cell": {"a": 4.208, "c": 5.854}, "sites": [["Nb", "1a", 0, 0, 0], ["Fe", "4i", 0, 0.5, 0.2571], ["Al", "1b", 0, 0, 0.5], ["Al", "1c", 0.5, 0.5, 0], ["Al", "1d", 0.5, 0.5, 0.5]], "relaxed_in": "r²SCAN", "starting_structure": "a calculated one from the Alexandria database"}, "ground_state": {"method": "r²SCAN", "program": "our DFT code", "energy_above_hull_meV_per_atom": 97, "magnetic_order": "antiferromagnetic"}, "notes_on_the_results": {"notes": ["Within 1.5 eV of the Fermi level the density of states, per eV and atom and averaged over about 0.1 eV, is highest (2.00) at −1.45 eV. It stays above half of that from −1.63 to −1.18 eV, which reaches beyond those 1.5 eV. Within 1.5 eV of the Fermi level it is lowest (0.41) at +1.30 eV."]}, "run_times": {"this_property": ["Our DFT code, r²SCAN single point with density of states (8 atoms, 486 k-points, 2,816-point k-mesh for the density of states, spin-polarised): 45 s on 16 vCPUs (AMD EPYC)."]}}